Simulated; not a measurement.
{"formula": "Ni2IrSb", "space_group": "P4/mmm", "property": "orbital make-up of the electronic states", "method": {"name": "r²SCAN, with Löwdin's projections of the states", "program": "our DFT code", "known_error": "In our tests on 61 crystals, our DFT code and VASP agreed within 0.05 eV on a centre and 1 point on a share nine times in ten, but another choice of orbitals often changes a share by 10 to 60% of itself, and typically moves a centre by 0.1 eV, or by 0.3 for an early metal's d and 0.7 for a metal's p."}, "notes": ["Our DFT code projects the states on free atoms' orbitals, made orthogonal by Löwdin's method, and our own script averages over energy, so counts and shares are approximate.", "A shell's centre is the mean energy of the middle 80% of its filled states, over all its element's atoms, and its marks are the means around their 10% and 90% points. Its count includes its share of the bonds, so a formally empty shell has one too.", "Energies are from the Fermi level, and states are counted down to −12 eV, or −17 for Sb 5s and Sb 5p. A shell may have gaps between its marks, so its centre is a mean and needn't be a level. Weight in a distant band can pull a mark far out, and the centre too.", "Densities of states are of both spins, and are converged to about 5%, except beside narrow peaks and in dips. Those at the Fermi level are averaged over about 0.1 eV, so beside a steep edge they take in its tail.", "The rest of the states lies in shells that aren't named, such as most elements' outer s, or in no orbital, as between the atoms. Most metals' empty p shells aren't projected on, so their neighbours' counts and shares take in part of that weight.", "These states are calculated without spin–orbit coupling, which would split Ir 5d and Sb 5p."], "values": {"filled_shells": {"Ni 3d": {"electrons_per_atom": 8.9, "centre_eV": -1.88, "lower_mark_eV": -3.9, "upper_mark_eV": -0.7}, "Ir 5d": {"electrons_per_atom": 8.2, "centre_eV": -3.21, "lower_mark_eV": -5.8, "upper_mark_eV": -0.9}, "Sb 5s": {"electrons_per_atom": 1.6, "centre_eV": -11.09, "lower_mark_eV": -12.7, "upper_mark_eV": -3.9}, "Sb 5p": {"electrons_per_atom": 3.3, "centre_eV": -5.67, "lower_mark_eV": -7.8, "upper_mark_eV": -2.6}}, "states_at_the_fermi_level_per_eV_per_atom": 0.49, "mean_states_per_eV_per_atom_in_ranges_from_the_fermi_level": {"−1.5 to 0 eV": 1.73, "−0.3 to 0 eV": 0.73, "0 to 0.3 eV": 0.41, "0 to 1.5 eV": 0.52}, "shares_at_the_fermi_level_percent": {"Ni 3d": 66, "Ir 5d": 22, "Sb 5p": 8, "Sb 5s": 1, "the rest": 4}, "states_at_the_fermi_level_per_eV_per_atom_of_its_element": {"Ni 3d": 0.64, "Ir 5d": 0.43, "Sb 5s": 0.01, "Sb 5p": 0.15}}, "structure": {"cell": {"a": 3.825, "c": 3.728}, "sites": [["Ni", "2e", 0, 0.5, 0.5], ["Ir", "1a", 0, 0, 0], ["Sb", "1c", 0.5, 0.5, 0]], "relaxed_in": "r²SCAN", "starting_structure": "a calculated one from the Alexandria database"}, "ground_state": {"method": "r²SCAN", "program": "our DFT code", "energy_above_hull_meV_per_atom": 112, "magnetic_order": "none"}, "notes_on_the_results": {"notes": ["Within 1.5 eV of the Fermi level the density of states, per eV and atom and averaged over about 0.1 eV, is highest (3.66) at −1.35 eV. It stays above half of that from −1.73 to −0.93 eV, which reaches beyond those 1.5 eV. Within 1.5 eV of the Fermi level it is lowest (0.38) at +0.35 eV."]}, "run_times": {"this_property": ["Our DFT code, r²SCAN single point with density of states (4 atoms, 810 k-points, 5,202-point k-mesh for the density of states): 31 s on 4 vCPUs (Intel Xeon)."]}}